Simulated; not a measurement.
{"formula": "BiMg2O2(PO4)", "space_group": "Cmcm", "property": "spin–orbit splittings at the band edges", "method": {"name": "r²SCAN with spin–orbit coupling", "program": "dft", "known_error": "In our tests on 11 semiconductors with no atom heavier than tellurium, r²SCAN's split-off energies were typically 5% under the measured ones (in Carrier and Wei, arXiv:cond-mat/0403409), while its gaps are usually too narrow, and its spin splittings have had only one test against measurement (Sakano et al., arXiv:1205.3005)."}, "notes": ["The bands, and so the gap, were made self-consistent with spin–orbit coupling, with no atom moved.", "The crystal has an inversion, which with time reversal keeps every level twofold, so no band's spins are split.", "Coordinates of k are in the reciprocal axes of the conventional cell.", "The remaining notes are on the crystal's structure and ground state.", "With spin–orbit coupling a gap in r²SCAN is usually too narrow, so it needn't be nearer the real one than the gap without."], "values": {"r²SCAN_gap_without_the_coupling_eV": 4.3, "r²SCAN_gap_with_the_coupling_eV": 3.84, "valence_top_at": "near k = (0.47, 0.01, 0.05)", "conduction_bottom_at": "near k = (0.56, 0.01, 0)", "valence_spin_splitting_meV": 0, "valence_spin_splitting_coefficient_α_eV_Å": 0, "conduction_spin_splitting_meV": 0, "conduction_spin_splitting_coefficient_α_eV_Å": 0}, "structure": {"cell": {"a": 7.802, "b": 11.938, "c": 5.285}, "sites": [["Bi", "4c", 0, 0.0969, 0.25], ["Mg", "8g", 0.1954, 0.4037, 0.25], ["P", "4c", 0, 0.698, 0.25], ["O", "8e", 0.1712, 0, 0], ["O", "8f", 0, 0.3764, 0.5079], ["O", "8g", 0.1622, 0.7691, 0.25]], "relaxed_in": "r²SCAN", "starting_structure": "a calculated one from the Materials Project"}, "ground_state": {"method": "r²SCAN", "program": "dft", "energy_above_hull_meV_per_atom": 0, "magnetic_order": "none"}, "notes_on_the_results": {"notes": ["Without the coupling, neither edge is a threefold level that lies clear of the other bands, so no split-off energy is given.", "The remaining notes are on the crystal's structure and ground state.", "Without spin–orbit coupling, a wide gap in r²SCAN of an oxide of Bi is typically within about 10% of the measured edge of absorption."]}, "run_times": {"this_property": ["r²SCAN+SOC single point with band energies (20 atoms, 48 k-points, with a search for the band edges): 5.4 min on 16 vCPUs (Intel Xeon)."]}}